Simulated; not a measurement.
{"formula": "CaYRhPt", "space_group": "P4mm", "property": "Bader charges", "method": {"name": "r²SCAN, with Bader's analysis of the density", "program": "our DFT code", "known_error": "In our tests on over 100 crystals, our DFT code's and VASP's mean charges of an element differed by 0.01 e in the median, and by about 0.3 e at most, in perchlorates, where our DFT code's match a calculation with all the electrons."}, "notes": ["A Bader charge is not an oxidation state: in a salt it's usually smaller, and in an alloy it also counts how the atoms share the space.", "Our own script averages the atoms' charges, and gives any maximum of the density on a bond between two like atoms of a non-metal or metalloid to those atoms.", "Electrons between the atoms, as in an electride, count as an atom's unless the density has a maximum there.", "The values leave out spin–orbit coupling."], "structure": {"cell": {"a": 3.434, "c": 6.957}, "sites": [["Ca", "1a", 0, 0, 0], ["Y", "1a", 0, 0, 0.4942], ["Rh", "1b", 0.5, 0.5, 0.2662], ["Pt", "1b", 0.5, 0.5, 0.7332]], "relaxed_in": "r²SCAN", "starting_structure": "a calculated one from the Alexandria database"}, "values": {"mean_charges_e": {"Ca": 1.34, "Y": 1.67, "Rh": -1.46, "Pt": -1.55}, "mean_basin_volumes_Å3": {"Ca": 13.0, "Y": 14.1, "Rh": 26.7, "Pt": 28.3}}, "ground_state": {"method": "r²SCAN", "program": "our DFT code", "energy_above_hull_meV_per_atom": 52, "magnetic_order": "none"}, "notes_on_the_results": {"notes": ["The remaining notes are on the crystal's structure and ground state.", "Spin–orbit coupling takes the ground state's density of states at the Fermi level from 0.28 to 0.21 per eV per atom."]}, "run_times": {"this_property": ["Our DFT code, r²SCAN single point with Bader charges (4 atoms, 2,560 k-points): 31 s on 4 vCPUs (AMD EPYC)."]}}